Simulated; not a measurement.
{"formula": "YPd12In3", "space_group": "P4/mmm", "property": "optical response and colour of a metal", "method": {"name": "r²SCAN", "program": "dft", "known_error": "In our tests on 21 metals, its reflectance near 633 nm missed the measured one by 4 percentage points in the median, but by 19 to 28 in copper, TiN and AuAl₂, and in an earlier test by 38 in VN."}, "notes": ["The spectrum is that of independent particles, without local fields or spin–orbit coupling. The free electrons' damping isn't calculated, but taken as 0.1 eV. The transitions between bands are smeared by 0.1 eV, and their lifetimes, which would smooth peaks and dips, are left out.", "A reflectance is a flat surface's at normal incidence, and the colour is that of its mirror reflection in daylight. They and ε are means over polarisations. The film is free-standing and has that mean ε, and the sunlight is AM1.5G. The sphere is far smaller than the wavelength, and a value for a range is a mean over photon energy.", "The lowest plasmon is taken as the first energy at which ε₁ rises through zero with an ε₂ under 2, or under 5 if that zero is sharp."], "values": {"unscreened_plasma_energy_of_free_electrons_eV": 3.92, "least_unscreened_plasma_energy_over_polarisations_eV": 3.14, "polarisation_of_plasmon_and_onset": "across c", "lowest_plasmon_eV": null, "interband_onset_eV": null, "reflectance_percent": {"450 nm": 55, "550 nm": 66, "633 nm": 60, "650 nm": 59}, "permittivity_at_633_nm": {"ε1": -1.2, "ε2": 29}, "interband_ε2": {"0.5 eV": 74, "0.75 eV": 46, "1 eV": 23, "1.25 eV": 21, "1.5 eV": 27, "2 eV": 29, "3 eV": 12, "5 eV": 6.2}, "plasmonic_quality_−ε1/ε2_at_633_nm": 0.04, "colour_CIELAB": {"L*": 84, "a*": -5, "b*": 7, "C*": 9}, "sunlight_absorbed_by_an_opaque_piece_percent": 39, "daylight_through_a_10_nm_film_percent": 19, "width_of_hyperbolic_range_eV": 0.0, "absorption_of_a_small_sphere_in_water_um2_per_um3": {"400 to 700 nm": 16, "700 to 1350 nm": 5.3}, "mean_interband_ε2_from_800_to_2500_nm": 35}, "structure": {"cell": {"a": 4.035, "c": 16.011}, "sites": [["Y", "1a", 0, 0, 0], ["Pd", "1c", 0.5, 0.5, 0], ["Pd", "1d", 0.5, 0.5, 0.5], ["Pd", "2h", 0.5, 0.5, 0.2525], ["Pd", "4i", 0, 0.5, 0.1306], ["Pd", "4i", 0, 0.5, 0.3769], ["In", "1b", 0, 0, 0.5], ["In", "2g", 0, 0, 0.2549]], "relaxed_in": "r²SCAN", "starting_structure": "a calculated one from the Alexandria database"}, "ground_state": {"method": "r²SCAN", "program": "dft", "energy_above_hull_meV_per_atom": 23, "magnetic_order": "none"}, "notes_on_the_results": {"notes": ["The free electrons' plasma energy is 3.92 eV (4.3 across c and 3.1 along c). The plasmon is given for light polarised across c, where the crystal conducts best. That polarisation's ε₁ first rises through zero at 1.18 eV, but with an ε₂ of 22 that is too damped to count as a plasmon. That polarisation has no plasmon up to 24 eV.", "Up to 8 eV, the mean ε₂ of the transitions between bands has a local peak of 29 at 2.0 eV. For light polarised across c, the ε₂ of the transitions between bands is already over 1 at 0.3 eV, the lowest energy that is looked at, so no onset is given.", "At 633 nm, depending on the polarisation, it reflects 59% across c and 62% along c, a contrast of 3 points.", "The absorption of a small sphere of it in water has no strong, clear peak between 0.5 and 5 eV, but rises to 81 μm² per μm³ by 5 eV. The sphere's plasmon needs ε₁ near −3.5 and a small ε₂.", "From 1.19 eV to 1.29 eV, ε₁ is negative for one polarisation and positive for another. But to count as hyperbolic it has to be larger in size than ε₂ in both, and no such range is 0.05 eV wide. Within that stretch it comes nearest at 1.23 eV, where ε is 2.0 + 22i across c and −2.3 + 22i along c."]}, "run_times": {"this_property": ["r²SCAN single point with independent-particle optics (16 atoms, 256 k-points, 128-point k-mesh for the optics, 278 bands, k·p interpolation between the k-points): 6.1 min on 4 vCPUs (Intel Xeon)."]}}